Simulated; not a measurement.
{"formula": "Ba5Ge2Br2", "space_group": "Cmce", "property": "relaxed structure and formation energy", "method": {"name": "r²SCAN+rVV10", "program": "dft"}, "notes": ["A learned potential took the relaxation's first steps, and DFT finished it. No distortion of lower symmetry was looked for, except any that an order of spins or orbitals brings, so the crystal may be unstable against one.", "The hull is built from a list of measured and predicted phases of these elements, in the same method. Most of those were relaxed by a learned potential and then loosely by DFT, which in a few left the potential's cell as it was.", "A label such as Ba1 counts that element's sites, in the structure's order.", "The formation energy is relative to bcc Ba, diamond Ge and solid Br₂.", "Our list of phases has no other structure of this formula, so none was compared."], "caution": "Some of these results are doubtful; see the notes after them.", "structure": {"cell": {"a": 16.388, "b": 9.255, "c": 9.272}, "sites": [["Ba", "4a", 0, 0, 0], ["Ba", "16g", 0.119, 0.1436, 0.3596], ["Ge", "8f", 0, 0.1599, 0.6598], ["Br", "8d", 0.2028, 0, 0]], "relaxed_in": "r²SCAN+rVV10", "before_relaxation": {"source": "a calculated one from the Alexandria database", "space_group": "Cmce", "cell": {"a": 16.765, "b": 9.389, "c": 9.404}, "sites": [["Ba", "4a", 0, 0, 0], ["Ba", "16g", 0.1177, 0.1449, 0.3584], ["Ge", "8f", 0, 0.1591, 0.6586], ["Br", "8d", 0.203, 0, 0]]}}, "values": {"formation_energy_eV_per_atom": -1.257, "energy_above_hull_meV_per_atom": 46, "cohesive_energy_eV_per_atom": 3.73, "band_gap_eV": 0.31, "gap_is_direct": true, "least_direct_gap_eV": 0.31, "density_g_per_cm3": 4.68, "volume_Å3_per_atom": 39.06, "magnetic_order": "none", "dimensions_of_bonding": 3, "is_polar": false, "nearest_neighbours_Å": {"Ba–Ge": 3.25, "Ba–Br": 3.32}, "neighbours": {"Ba1": "2 Br at 3.32 Å and 4 Ge at 3.48 Å", "Ba2": "3 Ge (1 at 3.25, 1 at 3.40 and 1 at 3.42 Å), 3 Br (1 at 3.46, 1 at 3.80 and 1 at 3.84 Å) and 1 Ba at 3.72 Å", "Ge": "8 Ba at 3.25 to 3.48 Å", "Br": "7 Ba at 3.32 to 3.84 Å"}, "lowest_mixture_of_other_formulas": [{"formula": "Ba3GeBr2", "space_group": "Fddd", "share_of_atoms": 0.667, "formation_energy_eV_per_atom": -1.623, "structure_is_by_analogy": true}, {"formula": "Ba2Ge", "space_group": "Pnma", "share_of_atoms": 0.333, "formation_energy_eV_per_atom": -0.662, "structure_is_from": "the Materials Project"}], "energy_above_that_mixture_meV_per_atom": 46}, "notes_on_the_results": {"notes": ["With a gap as narrow as this crystal's, r²SCAN+rVV10 can put the wrong valley lowest, as it does in Ge.", "Through its 2 Br, Ba1 shares corners with 12 Ba (Ba–Br–Ba 69 to 148°). Through its 3 Br, Ba2 shares edges with 2 Ba, and corners with 14 Ba (Ba–Br–Ba 65 to 148°). That count leaves out Ge.", "No moments survive from a start with parallel spins.", "The band gap is direct, at Γ.", "In r²SCAN+rVV10, a gap as narrow as this crystal's is often half the real one, or less."], "on_the_method": {"known_error": "On compounds with a large volume per atom in our tests, it missed measured formation enthalpies by 0.06 eV per atom and volumes by 1.7% on average. Its competing phases and elements may have used any of our builds. Put on one zero, their energies agreed within 0.13 meV per atom in nine of ten, but about one magnetic run in fifty ended in another state."}}, "run_times": {"relaxation_and_ground_state": ["The learned potential PET-MAD, first guess at the structure, which DFT may not use (18 atoms): 13 s on 4 vCPUs (AMD EPYC).", "r²SCAN+rVV10 single point, 2 runs (18 atoms, 3×3×3 k-mesh, spin-polarised): 11 s (light settings) and 26 s on 16 vCPUs (Intel Xeon).", "r²SCAN+rVV10 single point (18 atoms, 3×3×3 k-mesh, light settings): 25 s on 4 vCPUs (Intel Xeon).", "r²SCAN+rVV10 relaxation, 2 runs (18 atoms): 12 s (36 k-points, 6 steps) and 15 s (72 k-points, 2 steps) on 16 vCPUs.", "r²SCAN+rVV10 single point with band energies, 2 runs (18 atoms, 36 k-points): 10 s (bands at 4 k-points) and 29 s (bands at 55 k-points) on 16 vCPUs (Intel Xeon).", "Together these used 30 vCPU-minutes."]}}